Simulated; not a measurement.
{"formula": "MgTi2VO6", "space_group": "R3", "property": "altermagnetism and spin splitting", "method": {"name": "r²SCAN+U (U = 1.4 eV on Ti and 1 eV on V)", "program": "dft", "known_error": "Its classing of a given order agreed with a second analysis for all 137 antiferromagnets in our tests, so it is as sure as the calculated order and structure."}, "notes": ["These values belong to the calculated collinear order, which may well not be the real one, and another order would have others.", "The remaining notes are on the crystal's structure and ground state.", "In our tests on oxides, the gap in r²SCAN with a U missed measured ones by 0.5 eV on average, and was about as often too wide as too narrow.", "r²SCAN+U can choose the wrong magnetic order, or give one to a crystal that really has none."], "values": {"is_altermagnet": false, "largest_spin_moment_within_a_sphere_μB": 2.02}, "structure": {"cell": {"a": 5.081, "c": 13.844}, "sites": [["Mg", "3a", 0, 0, 0], ["Ti", "3a", 0, 0, 0.2099], ["Ti", "3a", 0, 0, 0.712], ["V", "3a", 0, 0, 0.5062], ["O", "9b", 0.0368, 0.3459, 0.2734], ["O", "9b", 0.0428, 0.6947, 0.7727]], "relaxed_in": "r²SCAN+U (U = 1.4 eV on Ti and 1 eV on V)", "starting_structure": "a calculated one from the Alexandria database"}, "ground_state": {"method": "r²SCAN+U", "program": "dft", "energy_above_hull_meV_per_atom": 21, "magnetic_order": "antiferromagnetic"}, "notes_on_the_results": {"notes": ["In the calculated order, spins are parallel out to 5.08 Å, and opposed in all of the V–V pairs at 5.47 Å and in all at 7.46 Å. The real crystal's pattern can be another.", "It isn't an altermagnet, since a translation takes one spin's atoms to the other's, which makes the two spins' bands the same at every k-point. None of the orders that were searched is one."]}}